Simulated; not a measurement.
{"material": "amorphous As₁₈Se₈₂", "family": "selector and phase-change alloys", "design": {"base": "Se", "second": "As", "second_percent": 18, "third": null, "third_percent": 0, "fourth": null, "fourth_percent": 0}, "nominal_atomic_percent": {"As": 18.0, "Se": 82.0}, "method": "One cell of this glass, which learned potentials quenched from the melt and DFT then relaxed. One cell's values scatter about the glass's. The melts were cooled under a load, which was chosen to bring six trial glasses near their measured densities. So fast a quench leaves more disorder than a real glass has, and the composition may really crystallise or unmix. VASP then calculated the cells in r²SCAN+rVV10 at one k-point, without spin. A learned potential proposes how the ions follow a strain or a field, and directions in which it slides are pinned. That can leave one cell's modulus a fifth too high. The moduli are Voigt's averages, an upper bound. Neighbours are counted within 0.4 Å of the sum of their covalent radii but not across four-membered rings, and their means are over the atoms. The mean bond length averages each kind of bond's median. The formation energy is from the elements' crystals and molecules, with no correction. The electrons' responses are plain r²SCAN's. The spectrum is of independent electrons on a finer mesh, with the empty bands raised by HSE06's shift. Tauc's line is fitted where α is 100,000 to 400,000 per cm. The index is at 1550 nm, from that spectrum alone. The index leaves out the defects' absorption, below the Tauc gap or under 0.25 eV in r²SCAN. A nearly gapless cell's index can be a fifth from the others'.", "check_against_measurements": {"summary": "Against measurements on chalcogenide films and glasses, this method's mean error, and its root-mean-square error in a change, were: density 3% low and 4% (32 cases, and 1 with no value); Young's modulus 14% low and 20% (32 cases); index 7% high and 11% (18 cases); dielectric constant κ 4% high and 24% (8 cases, and 2 with no value); Tauc gap 22% low and 29% (27 cases). Over amorphous materials of all sorts, they were 1% high and 2% for 50 bond lengths, and 1% high and 13% for 53 coordination numbers. Between like materials the Tauc gap did no better than predicting no change. There were too few cases to judge dielectric constant κ. No formation energy or thermal conductivity was compared.", "properties": {"density": {"bar": "met", "least_change_taken_as_resolved": "10%"}, "Young's modulus": {"bar": "missed, with an error in a change of 20%, against a bar of 13% and 44% for predicting no change", "least_change_taken_as_resolved": "22%"}, "refractive index": {"bar": "missed, with an error in a change of 11%, against a bar of 3.5% and 22% for predicting no change", "least_change_taken_as_resolved": "13%"}, "mean bond length": {"bar": "missed, with an error in a change of 2.7% among films, against a bar of 2% and 22% for predicting no change", "least_change_taken_as_resolved": "4%"}, "mean coordination number": {"bar": "missed, with an error in a change of 13% (15% among films), against a bar of 10% and 69% for predicting no change", "least_change_taken_as_resolved": "17%"}}, "failed": {"Tauc gap, between like materials": "an error in a change of 29%, against a bar of 9% and 24% for predicting no change"}}, "atoms_in_the_cell": {"As": 18, "Se": 82}, "density_g_per_cm3": 4.316, "youngs_modulus_gpa": 12.252, "mean_coordination": 2.18, "mean_bond_length_angstrom": 2.394, "formation_energy_ev_per_atom": 0.052, "static_dielectric_constant": 11.598, "refractive_index": 2.823, "tauc_gap_ev": 1.378, "bulk_modulus_gpa": 11.166, "shear_modulus_gpa": 4.651, "electronic_dielectric_constant": 7.811, "hse06_gap_between_levels_at_gamma_ev": 1.19, "failures": [], "structure_from_the_learned_potential": {"cubic_cell_side_angstrom": 14.395, "positions_angstrom": {"As": [[12.058, 11.942, 12.08], [8.722, 10.941, 2.662], [11.598, 8.287, 5.077], [0.292, 7.998, 3.586], [9.807, 9.258, 13.22], [10.157, 11.804, 8.122], [7.813, 4.663, 4.473], [7.778, 3.317, 8.113], [10.098, 6.588, 2.067], [5.277, 1.433, 9.264], [4.485, 11.616, 12.925], [4.233, 8.86, 1.09], [11.607, 6.115, 9.736], [14.374, 3.274, 6.231], [13.388, 8.915, 11.282], [13.88, 3.906, 2.522], [4.542, 7.951, 11.81], [0.07, 13.719, 14.265]], "Se": [[7.336, 13.926, 7.365], [1.385, 5.869, 11.071], [9.664, 4.845, 10.447], [0.059, 12.263, 12.371], [1.167, 0.663, 10.978], [1.202, 1.233, 13.291], [12.521, 13.235, 3.075], [2.157, 9.062, 14.181], [4.249, 2.894, 10.906], [13.343, 4.425, 9.693], [6.592, 11.156, 11.795], [9.274, 14.362, 1.81], [7.252, 1.859, 14.363], [12.127, 0.962, 4.112], [8.425, 11.26, 13.282], [1.121, 0.912, 3.534], [10.499, 5.445, 7.421], [14.003, 1.514, 7.76], [1.014, 7.98, 10.172], [14.274, 5.228, 7.707], [13.138, 6.489, 4.669], [1.855, 6.395, 2.694], [7.472, 12.92, 2.041], [3.134, 6.202, 12.676], [5.878, 5.757, 8.977], [13.357, 8.258, 1.63], [10.448, 3.11, 13.658], [2.733, 1.009, 7.585], [3.643, 11.457, 8.752], [1.347, 10.911, 8.958], [2.446, 2.968, 6.386], [3.451, 0.422, 3.921], [10.233, 9.952, 9.661], [8.775, 8.183, 0.781], [11.602, 1.609, 7.811], [10.069, 11.537, 4.653], [7.385, 2.238, 10.215], [9.023, 10.4, 6.44], [0.022, 12.413, 7.73], [1.266, 2.432, 1.756], [6.6, 1.044, 4.033], [11.161, 13.905, 13.11], [11.27, 0.89, 11.167], [12.744, 3.264, 13.245], [5.764, 3.3, 3.901], [4.523, 3.483, 1.667], [4.08, 12.926, 10.477], [8.139, 5.147, 2.127], [12.409, 9.235, 9.05], [11.193, 3.487, 6.332], [3.552, 10.457, 4.434], [8.79, 1.363, 6.968], [5.665, 7.672, 13.898], [12.127, 13.757, 9.625], [4.61, 13.946, 13.564], [3.165, 13.665, 5.867], [13.762, 11.077, 5.878], [1.195, 10.632, 1.266], [6.552, 6.859, 10.907], [6.975, 9.725, 3.745], [9.467, 5.055, 12.781], [8.238, 12.799, 9.207], [11.52, 10.678, 14.183], [12.252, 7.066, 12.136], [2.554, 5.641, 4.852], [7.047, 7.091, 7.274], [2.195, 7.431, 6.372], [5.634, 11.379, 4.824], [13.534, 4.921, 0.37], [9.547, 7.303, 4.31], [6.695, 0.322, 12.718], [8.925, 1.053, 3.985], [1.975, 2.758, 10.325], [11.988, 9.652, 3.062], [5.555, 2.909, 7.324], [11.89, 2.518, 2.377], [2.112, 12.759, 0.827], [5.066, 11.057, 0.918], [6.217, 6.361, 5.239], [3.981, 8.874, 6.229], [5.85, 3.794, 14.212], [0.076, 12.417, 4.089]]}}, "structure_relaxed_by_dft": {"cubic_cell_side_angstrom": 14.439, "positions_angstrom": {"As": [[12.051, 12.059, 12.161], [8.663, 11.017, 2.75], [11.687, 8.236, 5.197], [0.393, 7.971, 3.602], [9.81, 9.459, 13.129], [10.32, 11.951, 8.084], [8.933, 5.321, 4.96], [7.663, 3.56, 8.262], [9.865, 6.544, 1.488], [5.401, 1.461, 9.533], [4.637, 11.336, 13.177], [4.175, 8.674, 1.377], [11.859, 5.979, 9.884], [0.013, 3.252, 6.301], [13.508, 8.96, 11.066], [13.905, 3.791, 2.463], [4.652, 7.686, 12.281], [0.156, 13.593, 14.334]], "Se": [[7.564, 14.212, 7.528], [1.721, 6.004, 10.647], [9.703, 5.055, 10.562], [0.049, 12.093, 12.488], [1.245, 0.29, 10.918], [1.219, 1.09, 13.274], [12.436, 13.351, 2.997], [2.166, 8.978, 0.045], [4.053, 2.814, 11.112], [13.267, 4.046, 9.851], [6.569, 11.011, 11.739], [9.148, 14.386, 1.877], [7.377, 1.683, 14.178], [11.979, 0.958, 4.135], [8.485, 11.492, 13.026], [1.049, 0.802, 3.22], [10.46, 5.503, 6.991], [14.014, 1.445, 7.769], [1.154, 8.167, 9.977], [0.017, 5.006, 8.061], [13.342, 6.549, 4.934], [1.924, 6.288, 2.769], [7.334, 12.977, 2.183], [2.822, 6.168, 12.71], [5.816, 6.243, 9.115], [13.34, 8.151, 1.746], [10.442, 3.052, 13.682], [2.783, 0.884, 7.495], [3.161, 12.213, 8.747], [1.102, 11.07, 8.783], [2.457, 2.877, 6.324], [3.382, 0.423, 3.742], [10.362, 10.094, 9.641], [8.657, 8.413, 0.551], [11.554, 1.634, 7.711], [10.053, 11.648, 4.694], [7.439, 2.475, 10.393], [8.904, 10.677, 6.517], [14.119, 12.482, 7.594], [1.191, 2.346, 1.466], [6.417, 1.519, 3.963], [11.345, 14.081, 13.224], [11.466, 1.035, 11.242], [12.753, 3.24, 13.304], [5.48, 3.579, 3.234], [4.463, 3.204, 1.155], [3.225, 13.313, 10.843], [7.969, 5.403, 2.196], [12.41, 9.144, 8.915], [11.411, 3.475, 6.123], [3.547, 10.26, 4.776], [8.784, 1.75, 7.019], [5.353, 7.035, 0.044], [12.323, 13.908, 9.71], [4.746, 13.762, 13.619], [3.116, 13.672, 5.665], [13.674, 11.119, 5.706], [1.36, 10.659, 1.518], [6.44, 6.329, 11.351], [6.975, 9.708, 3.854], [9.527, 5.067, 12.887], [8.626, 13.192, 9.326], [11.477, 10.823, 14.241], [12.485, 7.003, 11.997], [2.74, 5.635, 4.949], [7.397, 7.557, 7.791], [2.176, 7.358, 6.46], [5.537, 11.393, 4.843], [13.441, 4.945, 0.41], [9.759, 7.405, 3.931], [6.716, 0.122, 12.556], [8.722, 1.412, 3.778], [1.989, 2.498, 10.127], [12.102, 9.615, 3.169], [5.473, 2.845, 7.575], [11.86, 2.492, 2.362], [2.26, 12.692, 0.772], [5.44, 10.68, 0.875], [6.883, 6.419, 5.822], [3.994, 8.773, 6.639], [6.103, 3.651, 13.957], [14.42, 12.557, 3.984]]}}, "run_times": ["melt and quench on a learned NEP in LAMMPS, and an anneal on PET-MAD-S 1.6, 6 runs (100 atoms): 701 to 837 s each on 4 vCPUs (Intel Xeon).", "r²SCAN+rVV10 relaxation in VASP, 6 runs (100 atoms): 548 to 2,835 s each on 16 vCPUs (AMD EPYC, Intel Xeon).", "r²SCAN response to a field in VASP, 4 runs (100 atoms): 1,066 to 1,596 s each on 16 vCPUs (Intel Xeon).", "r²SCAN+rVV10 force constants in VASP, 4 runs (100 atoms): 445 to 817 s each on 16 vCPUs (AMD EPYC, Intel Xeon).", "r²SCAN+rVV10 elastic constants in VASP, 6 runs (100 atoms): 660 to 1,261 s each on 16 vCPUs (AMD EPYC, Intel Xeon).", "HSE06 levels in VASP, 4 runs (100 atoms): 152 to 250 s each on 16 vCPUs (AMD EPYC, Intel Xeon).", "r²SCAN optical spectrum in VASP, 4 runs (100 atoms): 513 to 660 s each on 16 vCPUs (AMD EPYC, Intel Xeon)."]}